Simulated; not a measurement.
{"material": "amorphous La₅₅Al₂₅Nb₂₀ oxide", "family": "optical oxide films and glasses", "design": {"base": "La", "second": "Nb", "second_percent": 20, "third": "Al", "third_percent": 25, "fourth": null, "fourth_percent": 0}, "nominal_atomic_percent": {"Al": 9.26, "La": 20.37, "Nb": 7.41, "O": 62.96}, "method": "One cell of this glass, which learned potentials quenched from the melt and DFT then relaxed. One cell's values scatter about the glass's. Springs kept the hot anions from pairing. So fast a quench leaves more disorder than a real glass has, and the composition may really crystallise or unmix. VASP then calculated the cells in r²SCAN+rVV10 at one k-point, without spin. A cell counts as relaxed if no force is over 0.15 eV/Å. A learned potential proposes how the ions follow a strain or a field, and directions in which it slides are pinned. That can leave one cell's modulus a fifth too high. The moduli are Voigt's averages, an upper bound. Neighbours are counted within 1.32 times the cation's usual distance to its three nearest anions, and their means are over the cations. The mean bond length averages each kind of bond's median. The formation energy is from the elements' crystals and molecules, whose runs had their own cutoff and k-meshes, with no correction. The electrons' responses are plain r²SCAN's. The spectrum is of independent electrons on a finer mesh, with the empty bands raised by HSE06's shift. Tauc's line is fitted where α is 30,000 to 200,000 per cm, and no gap is given where it ends well below the cells' lowest transitions. The index is at 633 nm, from ε∞ in a finite field, with that spectrum's dispersion.", "check_against_measurements": {"summary": "Against measurements on dense films and bulk glasses of oxides and oxynitrides, this method's mean error, and its root-mean-square error in a change, were: density 1% low and 5% (45 cases); Young's modulus 18% low and 21% (29 cases); index 1% high and 3% (34 cases); dielectric constant κ 3% low and 37% (76 cases); Tauc gap 13% low and 23% (31 cases, and 1 with no value). Over amorphous materials of all sorts, they were 1% high and 2% for 50 bond lengths, and 1% high and 13% for 53 coordination numbers. No formation energy or thermal conductivity was compared.", "properties": {"density": {"bar": "met", "least_change_taken_as_resolved": "12%"}, "Young's modulus": {"bar": "missed, with an error in a change of 21% (23% among films), against a bar of 11% and 64% for predicting no change", "least_change_taken_as_resolved": "26%"}, "refractive index": {"bar": "missed, with an error in a change of 4.1% among films, against a bar of 3.5% and 19% for predicting no change", "least_change_taken_as_resolved": "7%"}, "dielectric constant κ": {"bar": "missed, with an error in a change of 37% (45% among films), against a bar of 15% and 90% for predicting no change", "least_change_taken_as_resolved": "57%"}, "Tauc gap": {"bar": "missed, with an error in a change of 23%, against a bar of 9% and 39% for predicting no change", "least_change_taken_as_resolved": "26%"}, "mean bond length": {"bar": "missed, with an error in a change of 2.7% among films, against a bar of 2% and 22% for predicting no change", "least_change_taken_as_resolved": "4%"}, "mean coordination number": {"bar": "missed, with an error in a change of 13% (15% among films), against a bar of 10% and 69% for predicting no change", "least_change_taken_as_resolved": "17%"}}}, "known_limit": "In the comparison with measurements, five of nine films with much La or Zr had a calculated κ of 1.6 to 1.8 times the measured one, though two of LaLuO₃ had a third too little. So a rise in κ that comes from adding either may not be real.", "atoms_in_the_cell": {"Al": 10, "La": 20, "Nb": 8, "O": 65}, "density_g_per_cm3": 5.371, "youngs_modulus_gpa": 91.96, "mean_coordination": 6.211, "mean_bond_length_angstrom": 2.28, "formation_energy_ev_per_atom": -3.451, "bulk_modulus_gpa": 89.52, "shear_modulus_gpa": 34.603, "failures": [], "structure_from_the_learned_potential": {"cubic_cell_side_angstrom": 11.465, "positions_angstrom": {"Al": [[6.776, 3.406, 10.565], [0.289, 5.354, 1.677], [2.718, 10.23, 6.301], [11.322, 6.972, 4.382], [10.297, 8.445, 8.336], [1.64, 7.556, 6.991], [8.65, 7.826, 5.886], [5.746, 6.274, 5.859], [8.5, 3.242, 2.119], [9.412, 7.026, 11.372]], "La": [[11.317, 10.637, 10.621], [1.919, 9.21, 2.404], [4.091, 0.771, 0.21], [7.352, 6.54, 2.881], [1.03, 6.814, 10.439], [0.436, 1.501, 2.411], [9.475, 9.656, 2.397], [3.698, 5.425, 1.481], [7.567, 9.353, 9.228], [11.187, 10.317, 5.6], [6.063, 3.096, 5.204], [9.307, 1.195, 8.078], [4.098, 4.733, 8.23], [5.561, 0.785, 8.242], [3.796, 8.958, 9.534], [10.202, 3.543, 10.758], [8.05, 5.383, 8.265], [2.24, 1.821, 6.984], [6.488, 10.137, 5.174], [8.063, 0.798, 0.056]], "Nb": [[8.835, 1.08, 4.422], [3.189, 6.129, 4.582], [5.506, 9.612, 1.689], [5.938, 6.711, 10.728], [0.416, 4.549, 7.756], [2.026, 2.983, 10.888], [3.433, 0.445, 3.994], [9.86, 4.442, 4.675]], "O": [[7.583, 0.194, 9.294], [7.978, 6.497, 10.495], [1.488, 6.91, 5.285], [10.597, 5.749, 0.34], [2.145, 10.094, 4.625], [2.172, 4.119, 7.028], [7.728, 2.43, 3.477], [0.04, 8.264, 7.098], [9.766, 2.246, 1.408], [9.984, 0.787, 5.982], [9.917, 10.159, 8.463], [1.393, 1.305, 11.356], [11.362, 8.55, 3.664], [6.152, 5.013, 6.974], [4.693, 10.27, 3.338], [9.069, 10.282, 0.111], [1.581, 6.513, 1.292], [4.154, 11.157, 9.685], [3.815, 9.487, 0.84], [6.084, 11.22, 1.035], [8.977, 7.56, 1.491], [3.557, 7.296, 3.242], [11.168, 4.918, 6.044], [0.192, 10.409, 1.421], [0.024, 2.742, 7.958], [5.872, 1.92, 10.568], [4.032, 11.379, 5.978], [4.036, 6.437, 6.323], [1.673, 6.308, 8.208], [10.397, 5.248, 8.795], [5.389, 5.482, 4.308], [8.83, 7.682, 7.647], [5.948, 4.802, 9.925], [10.338, 2.747, 4.147], [1.429, 11.128, 7.093], [4.644, 2.676, 7.036], [5.882, 7.4, 8.95], [0.79, 3.734, 1.103], [6.109, 8.578, 11.329], [2.901, 8.76, 7.207], [5.869, 6.107, 1.152], [8.489, 4.131, 5.848], [7.881, 11.222, 3.525], [10.133, 1.247, 10.227], [6.195, 10.063, 7.537], [3.03, 2.514, 9.385], [11.363, 5.522, 3.374], [8.878, 9.433, 5.321], [10.33, 7.958, 10.084], [2.641, 0.259, 2.268], [1.622, 8.99, 10.209], [7.639, 3.532, 0.625], [3.945, 6.575, 10.705], [2.847, 4.635, 3.664], [6.81, 8.775, 2.794], [9.609, 6.704, 4.916], [1.084, 4.336, 9.933], [6.94, 7.48, 5.525], [8.168, 3.249, 9.407], [3.517, 3.272, 0.502], [10.399, 0.129, 3.589], [1.968, 1.473, 4.574], [8.853, 4.75, 2.969], [4.746, 1.692, 3.803], [7.376, 1.072, 5.858]]}}, "structure_relaxed_by_dft": {"cubic_cell_side_angstrom": 11.431, "positions_angstrom": {"Al": [[6.774, 3.381, 10.508], [0.259, 5.358, 1.675], [2.736, 10.214, 6.288], [11.296, 6.95, 4.397], [10.269, 8.42, 8.302], [1.663, 7.521, 6.948], [8.614, 7.826, 5.856], [5.719, 6.276, 5.883], [8.488, 3.251, 2.103], [9.352, 6.997, 11.346]], "La": [[11.28, 10.597, 10.596], [1.917, 9.148, 2.392], [4.076, 0.752, 0.177], [7.293, 6.532, 2.908], [0.981, 6.783, 10.384], [0.464, 1.507, 2.411], [9.462, 9.602, 2.417], [3.602, 5.383, 1.464], [7.542, 9.306, 9.221], [11.171, 10.296, 5.598], [6.049, 3.102, 5.193], [9.271, 1.166, 8.057], [4.067, 4.746, 8.235], [5.554, 0.777, 8.191], [3.762, 8.904, 9.488], [10.193, 3.502, 10.718], [8.043, 5.375, 8.23], [2.254, 1.829, 6.938], [6.464, 10.133, 5.141], [8.032, 0.777, 0.089]], "Nb": [[8.827, 1.093, 4.407], [3.199, 6.069, 4.574], [5.484, 9.569, 1.672], [5.886, 6.659, 10.709], [0.423, 4.55, 7.736], [2.034, 2.953, 10.848], [3.426, 0.434, 3.96], [9.823, 4.445, 4.654]], "O": [[7.552, 0.161, 9.298], [7.923, 6.486, 10.456], [1.499, 6.874, 5.263], [10.531, 5.714, 0.339], [2.159, 10.084, 4.612], [2.161, 4.122, 6.967], [7.721, 2.439, 3.458], [0.047, 8.209, 7.068], [9.759, 2.244, 1.416], [9.992, 0.82, 5.964], [9.918, 10.145, 8.398], [1.364, 1.281, 11.305], [11.34, 8.529, 3.682], [6.131, 5.014, 6.99], [4.649, 10.215, 3.33], [9.031, 10.229, 0.117], [1.528, 6.549, 1.283], [4.152, 11.095, 9.613], [3.786, 9.494, 0.813], [6.057, 11.192, 1.073], [8.925, 7.519, 1.507], [3.538, 7.23, 3.209], [11.117, 4.937, 6.041], [0.195, 10.343, 1.425], [11.428, 2.758, 7.967], [5.87, 1.899, 10.526], [4.045, 11.366, 5.978], [4.012, 6.437, 6.328], [1.711, 6.289, 8.184], [10.411, 5.299, 8.805], [5.368, 5.452, 4.339], [8.795, 7.671, 7.617], [5.924, 4.773, 9.905], [10.314, 2.75, 4.122], [1.444, 11.109, 7.087], [4.636, 2.682, 7.011], [5.806, 7.385, 8.937], [0.83, 3.758, 1.1], [6.067, 8.535, 11.326], [2.902, 8.74, 7.179], [5.797, 6.078, 1.171], [8.447, 4.125, 5.831], [7.871, 11.218, 3.483], [10.099, 1.238, 10.207], [6.23, 10.028, 7.482], [3.048, 2.481, 9.35], [11.326, 5.507, 3.378], [8.867, 9.429, 5.279], [10.255, 7.953, 10.06], [2.647, 0.289, 2.231], [1.586, 8.95, 10.161], [7.651, 3.504, 0.589], [3.89, 6.491, 10.649], [2.836, 4.573, 3.66], [6.797, 8.768, 2.803], [9.565, 6.693, 4.894], [1.136, 4.332, 9.884], [6.911, 7.473, 5.491], [8.157, 3.246, 9.335], [3.522, 3.217, 0.518], [10.39, 0.138, 3.588], [1.946, 1.455, 4.555], [8.824, 4.758, 2.945], [4.757, 1.668, 3.801], [7.374, 1.081, 5.851]]}}, "run_times": ["melt and quench on the learned potential PET-MAD-S 1.6 (with VASP's single points, to correct its pressure), 6 runs (97 to 103 atoms): 8,057 to 10,759 s each on 4 vCPUs (AMD EPYC).", "r²SCAN+rVV10 relaxation in VASP, 6 runs (97 to 103 atoms): 531 to 1,052 s each on 16 vCPUs (AMD EPYC).", "r²SCAN response to a field in VASP, 4 runs (97 to 103 atoms): 2,350 to 5,128 s each on 16 vCPUs (AMD EPYC, Intel Xeon).", "r²SCAN+rVV10 force constants in VASP, 4 runs (97 to 103 atoms): 511 to 2,888 s each on 16 vCPUs (AMD EPYC, Intel Xeon).", "r²SCAN+rVV10 elastic constants in VASP, 6 runs (97 to 103 atoms): 1,731 to 3,404 s each on 16 vCPUs (AMD EPYC, Intel Xeon).", "HSE06 levels in VASP, 4 runs (97 to 103 atoms): 301 to 640 s each on 16 vCPUs (AMD EPYC, Intel Xeon).", "r²SCAN optical spectrum in VASP, 4 runs (97 to 103 atoms): 939 to 1,480 s each on 16 vCPUs (AMD EPYC, Intel Xeon)."]}